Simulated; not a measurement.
{"formula": "VMn3Ga2C2", "space_group": "P3m1", "property": "orbital make-up of the electronic states", "method": {"name": "r²SCAN, with Löwdin's projections of the states", "program": "our DFT code", "known_error": "In our tests on 61 crystals, our DFT code and VASP agreed within 0.05 eV on a centre and 1 point on a share nine times in ten, but another choice of orbitals often changes a share by 10 to 60% of itself, and typically moves a centre by 0.1 eV, or by 0.3 for an early metal's d and 0.7 for a metal's p."}, "notes": ["Our DFT code projects the states on free atoms' orbitals, made orthogonal by Löwdin's method, and our own script averages over energy, so counts and shares are approximate.", "A shell's centre is the mean energy of the middle 80% of its filled states, over all its element's atoms, and its marks are the means around their 10% and 90% points. Its count includes its share of the bonds, so a formally empty shell has one too.", "Energies are from the Fermi level, and states are counted down to −12 eV, or −17 for V 3d, Ga 4s, Ga 4p and C 2p. A shell may have gaps between its marks, so its centre is a mean and needn't be a level. Weight in a distant band can pull a mark far out, and the centre too.", "Densities of states are of both spins, and are converged to about 5%, except beside narrow peaks and in dips. Those at the Fermi level are averaged over about 0.1 eV, so beside a steep edge they take in its tail.", "The rest of the states lies in shells that aren't named, such as most elements' outer s, or in no orbital, as between the atoms. Most metals' empty p shells aren't projected on, so their neighbours' counts and shares take in part of that weight.", "The remaining notes are on the crystal's structure and ground state.", "r²SCAN can give a metal moments that are too large, or that the real one lacks, and can choose the wrong order."], "caution": "The crystal's structure or ground state is in some doubt; see the notes after the results.", "values": {"filled_shells": {"V 3d": {"electrons_per_atom": 3.9, "centre_eV": -2.63, "lower_mark_eV": -6.8, "upper_mark_eV": -0.5}, "Mn 3d": {"electrons_per_atom": 5.6, "centre_eV": -3.02, "lower_mark_eV": -5.7, "upper_mark_eV": -1.0}, "Ga 4s": {"electrons_per_atom": 1.2, "centre_eV": -6.79, "lower_mark_eV": -10.0, "upper_mark_eV": -3.0}, "Ga 4p": {"electrons_per_atom": 2.3, "centre_eV": -3.82, "lower_mark_eV": null, "upper_mark_eV": -1.2}, "C 2p": {"electrons_per_atom": 3.4, "centre_eV": -5.18, "lower_mark_eV": -7.0, "upper_mark_eV": -3.0}}, "states_at_the_fermi_level_per_eV_per_atom": 0.26, "mean_states_per_eV_per_atom_in_ranges_from_the_fermi_level": {"−1.5 to 0 eV": 0.47, "−0.3 to 0 eV": 0.26, "0 to 0.3 eV": 0.43, "0 to 1.5 eV": 0.6}, "shares_at_the_fermi_level_percent": {"Mn 3d": 63, "V 3d": 22, "Ga 4p": 9, "C 2p": 2, "Ga 4s": 1, "the rest": 4}, "states_at_the_fermi_level_per_eV_per_atom_of_its_element": {"V 3d": 0.45, "Mn 3d": 0.43, "Ga 4s": 0.006, "Ga 4p": 0.088, "C 2p": 0.022}}, "structure": {"cell": {"a": 2.91, "c": 12.57}, "sites": [["V", "1a", 0, 0, 0], ["Mn", "1a", 0, 0, 0.3311], ["Mn", "1b", "1/3", "2/3", 0.4995], ["Mn", "1b", "1/3", "2/3", 0.827], ["Ga", "1a", 0, 0, 0.6636], ["Ga", "1b", "1/3", "2/3", 0.1658], ["C", "1c", "2/3", "1/3", 0.4154], ["C", "1c", "2/3", "1/3", 0.9133]], "relaxed_in": "r²SCAN", "starting_structure": "a calculated one from the Open Quantum Materials Database"}, "ground_state": {"method": "r²SCAN", "program": "our DFT code", "energy_above_hull_meV_per_atom": 26, "magnetic_order": "antiferromagnetic", "kind_of_order_is_decided_in_this_method": false}, "notes_on_the_results": {"notes": ["Part of Ga 4p lies far down, among the s bands, which pull its lower mark down to −8.6 eV, so that isn't given as a value.", "Within 1.5 eV of the Fermi level the density of states, per eV and atom and averaged over about 0.1 eV, is highest (0.78) at +1.00 eV. Within 1.5 eV of the Fermi level it is lowest (0.22) at −0.10 eV.", "The remaining notes are on the crystal's structure and ground state.", "The magnetic order is undecided, since the lowest states are too close to rank with confidence."]}, "run_times": {"this_property": ["Our DFT code, r²SCAN single point with density of states (16 atoms, 588 k-points, 2,028-point k-mesh for the density of states, spin-polarised): 2.1 min on 16 vCPUs (AMD EPYC)."]}}